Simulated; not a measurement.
{"formula": "CoPt3O8", "space_group": "R-3m", "property": "electric field gradients and quadrupole couplings", "method": {"name": "r²SCAN+rVV10", "program": "dft", "known_error": "In our tests on 74 crystals, none a known magnet or with a U, 83 quadrupole couplings lay typically 10% from the measured ones, but small ones can be far off, and in four salts with nearly degenerate d orbitals Fe's Mössbauer splittings were mostly 1.6 to 3 times too large."}, "notes": ["The gradients are for atoms at rest. Vzz is the tensor's principal value of largest size. A coupling is the size of eQVzz/h, for the isotope's tabulated quadrupole moment Q (Stone, IAEA, INDC(NDS)-0833, 2021). A site's number counts its element's sites in the structure's order.", "Spin–orbit coupling is left out, which can move the gradients at and beside Pt. In our tests it moved some heavy elements' by next to nothing, and Bi's in Bi₂Se₃ by over half.", "The gradients are those of the magnetic state, whose order, uneven filling of the orbitals or slight distortion can give a site a gradient or an asymmetry that the structure's symmetry forbids. Where it makes a site's atoms differ, the largest is given. An NQR line leaves out the hyperfine field of that order, which would split it.", "The remaining notes are on the crystal's structure and ground state.", "Without a U, the gap in r²SCAN+rVV10 of a compound with moments on an open d shell can be several times too narrow.", "r²SCAN+rVV10 can choose the wrong magnetic order, or give one to a crystal that really has none."], "caution": "Some of these results are doubtful; see the notes after them.", "values": {"sites": {"Co": {"Vzz_1e21_V_per_m2": 8.08, "asymmetry": 0.0, "Vzz_axis": "along c", "isotope": "59Co", "quadrupole_coupling_size_MHz": 82.1, "highest_NQR_line_MHz": 17.6}, "Pt": {"Vzz_1e21_V_per_m2": null}, "O1": {"Vzz_1e21_V_per_m2": -6.51, "asymmetry": 0.0, "isotope": "17O", "quadrupole_coupling_size_MHz": 4.03, "highest_NQR_line_MHz": 1.21}, "O2": {"Vzz_1e21_V_per_m2": -6.86, "asymmetry": 0.25, "isotope": "17O", "quadrupole_coupling_size_MHz": 4.25, "highest_NQR_line_MHz": 1.26}}}, "structure": {"cell": {"a": 6.081, "c": 12.753}, "sites": [["Co", "3a", 0, 0, 0], ["Pt", "9e", 0.5, 0, 0], ["O", "6c", 0, 0, 0.2574], ["O", "18h", 0.1587, 0.8413, 0.0718]], "relaxed_in": "r²SCAN+rVV10", "starting_structure": "a calculated one from the Alexandria database"}, "ground_state": {"method": "r²SCAN+rVV10", "program": "dft", "energy_above_hull_meV_per_atom": 98, "magnetic_order": "antiferromagnetic", "kind_of_order_is_decided_in_this_method": false}, "notes_on_the_results": {"notes": ["In 10²¹ V/m², Vzz comes out as +3.82 (asymmetry 0.92) at Pt. That isn't given as a value, since it's what is left of large parts that cancel, on which our codes have disagreed.", "By Löwdin's projections, Co's d orbitals hold 7.15 electrons, and dxy + dx²−y² − (dxz + dyz)/2 − dz² is +0.12, with z along the axis of Vzz. These counts move charge from anions to cations, so they compare only between sites with like neighbours, and to about 0.03 electron. A positive imbalance makes Vzz more positive, but uneven p orbitals, which aren't counted, often outweigh it.", "Where the asymmetry is near 1, Vzz's sign and axis say little.", "The remaining notes are on the crystal's structure and ground state.", "The magnetic order is undecided, since the lowest states are too close to rank with confidence."]}, "run_times": {"this_property": ["r²SCAN+rVV10 single point with electric field gradients (24 atoms, 200 k-points, spin-polarised): 23 s on 16 vCPUs (AMD EPYC).", "r²SCAN+rVV10 single point (24 atoms, 200 k-points, spin-polarised): 26 s on 16 vCPUs (AMD EPYC).", "Together these used 13 vCPU-minutes."]}}